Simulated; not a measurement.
{"formula": "CsCaTmBr6", "space_group": "P312", "property": "band gap", "method": {"name": "HSE06, without phonons or spin–orbit coupling", "program": "our DFT code"}, "notes": ["Real 4f levels can lie within the gap, and absorb light below it.", "The remaining notes are on the crystal's structure and ground state.", "Tm is calculated as trivalent, with its 4f electrons held in the core, so their moment and levels are left out. Its PAW file is pslibrary's, regenerated with an added f projector that was set by agreement with VASP.", "Tm's empty 4f level may really lie below the conduction band, and narrow the gap."], "structure": {"cell": {"a": 7.32, "c": 7.775}, "sites": [["Cs", "1a", 0, 0, 0], ["Ca", "1d", "1/3", "2/3", 0.5], ["Tm", "1f", "2/3", "1/3", 0.5], ["Br", "6l", 0.3812, 0.0128, 0.7083]], "relaxed_in": "r²SCAN+rVV10", "starting_structure": "a calculated one from the Alexandria database"}, "values": {"band_gap_eV": 6.09, "gap_type": "indirect, but nearly direct", "valence_top_at": "L", "conduction_bottom_at": "H", "least_direct_gap_eV": 6.1, "least_direct_gap_at": "M"}, "ground_state": {"method": "r²SCAN+rVV10", "program": "our DFT code", "energy_above_hull_meV_per_atom": 31, "band_gap_eV": 5.33, "magnetic_order_without_4f_moments": "none"}, "notes_on_the_results": {"notes": ["At their nearest, the two edges' k-points lie 0.29 Å⁻¹ apart."], "on_the_method": {"known_error": "In our tests on 19 halides to which it gave over 6 eV, HSE06 was 2 eV narrower than the measured gap on average."}}, "run_times": {"this_property": ["Our DFT code, HSE06 single point with band energies (9 atoms, 3×3×3 k-mesh, bands at 6 k-points): 1.7 min on 16 vCPUs (Intel Xeon)."]}}